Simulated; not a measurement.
{"formula": "Fe6Pd5Au", "space_group": "Immm", "property": "electric field gradients and quadrupole couplings", "method": {"name": "r²SCAN", "program": "our DFT code", "known_error": "These runs use our DFT code's usual PAW data, as the ground state did."}, "notes": ["The gradients are for atoms at rest. Vzz is the tensor's principal value of largest size. A coupling is the size of eQVzz/h, for the isotope's tabulated quadrupole moment Q (Stone, IAEA, INDC(NDS)-0833, 2021). A site's number counts its element's sites in the structure's order.", "Spin–orbit coupling is left out, which can move the gradients at and beside Au. In our tests it moved some heavy elements' by next to nothing, and Bi's in Bi₂Se₃ by over half.", "The gradients are those of the magnetic state, whose order, uneven filling of the orbitals or slight distortion can give a site a gradient or an asymmetry that the structure's symmetry forbids. Where it makes a site's atoms differ, the largest is given. An NQR line leaves out the hyperfine field of that order, which would split it.", "The remaining notes are on the crystal's structure and ground state.", "r²SCAN puts the magnetic metals Cr, Fe and Co too low in energy beside many of their compounds, so one that has been made can seem unstable, most of all where that element is among its competing phases.", "r²SCAN can give a metal moments that are too large, or that the real one lacks, and can choose the wrong order."], "caution": "Some of these results are doubtful; see the notes after them.", "structure": {"cell": {"a": 3.828, "b": 7.589, "c": 11.476}, "sites": [["Fe", "4g", 0, 0.2448, 0], ["Fe", "8l", 0, 0.2526, 0.3319], ["Pd", "2b", 0, 0.5, 0.5], ["Pd", "4i", 0, 0, 0.1673], ["Pd", "4j", 0.5, 0, 0.3329], ["Au", "2c", 0.5, 0.5, 0]], "relaxed_in": "r²SCAN", "starting_structure": "a calculated one from the Alexandria database"}, "values": {"sites": {"Fe1": {"Vzz_1e21_V_per_m2": 4.44, "asymmetry": 0.12}, "Fe2": {"Vzz_1e21_V_per_m2": 4.42, "asymmetry": 0.06}, "Pd1": {"Vzz_1e21_V_per_m2": 2.49, "asymmetry": 0.03, "isotope": "105Pd", "quadrupole_coupling_size_MHz": 39.7, "highest_NQR_line_MHz": 11.9}, "Pd2": {"Vzz_1e21_V_per_m2": 2.44, "asymmetry": 0.04, "isotope": "105Pd", "quadrupole_coupling_size_MHz": 39.0, "highest_NQR_line_MHz": 11.7}, "Pd3": {"Vzz_1e21_V_per_m2": 1.94, "asymmetry": 0.07, "isotope": "105Pd", "quadrupole_coupling_size_MHz": 30.9, "highest_NQR_line_MHz": 9.27}, "Au": {"Vzz_1e21_V_per_m2": 4.91, "asymmetry": 0.16, "Vzz_axis": "along b", "isotope": "197Au", "quadrupole_coupling_size_MHz": 64.9, "highest_NQR_line_MHz": 32.6}}}, "ground_state": {"method": "r²SCAN", "program": "our DFT code", "energy_above_hull_meV_per_atom": 29, "magnetic_order": "ferromagnetic"}, "notes_on_the_results": {"notes": ["At Au, a coarser mesh of k-points changes the gradient by 6%.", "By Löwdin's projections in our DFT code, Au's d orbitals hold 9.63 electrons, and dxy + dx²−y² − (dxz + dyz)/2 − dz² is +0.01, with z along the axis of Vzz. These counts move charge from anions to cations, so they compare only between sites with like neighbours, and to about 0.03 electron. A positive imbalance makes Vzz more positive, but uneven p orbitals, which aren't counted, often outweigh it.", "The gradient at Pd1, Pd2 and Pd3 is what is left of large parts that cancel. In our repeats of gradients over 0.3 × 10²¹ V/m² that passed our other checks, our DFT code's and VASP's sizes differed by over a quarter at 3 of 36 sites of Pd.", "The gradient at Au is less sure than the known error says. Those of linear gold(I) were 11 to 38% too small, and those of square-planar gold(III) up to 1.9 mm/s off, most of all where the measured one is near zero.", "At Fe1, Fe2, Pd1, Pd2 and Pd3, a coarser mesh of k-points may change the gradient by up to a quarter, or by 0.04 × 10²¹ V/m² where it is small."]}, "run_times": {"this_property": ["Our DFT code, r²SCAN single point with electric field gradients (12 atoms, 1,152 k-points, spin-polarised): 2.3 min on 16 vCPUs (Intel Xeon).", "Our DFT code, r²SCAN single point with electric field gradients on a coarser k-mesh as a check (12 atoms, 540 k-points, spin-polarised): 2.0 min on 4 vCPUs (Intel Xeon).", "Our DFT code, r²SCAN single point (12 atoms, 540 k-points, spin-polarised): 41 s on 16 vCPUs (AMD EPYC).", "Together these used 56 vCPU-minutes."]}}